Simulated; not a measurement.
{"formula": "YMnIr", "space_group": "Imma", "property": "plasma frequency and Fermi velocity", "method": {"name": "r²SCAN", "program": "The DFT code and BoltzTraP2 26.3.1", "known_error": "In our tests on 28 metals, its plasma frequencies missed the measured ones by 13% in the median and were mostly too high, most of all in the magnets Fe and FeSn, at 1.7 and 2.6 times the measured."}, "notes": ["BoltzTraP2 interpolated the bands from 1357 irreducible k-points. The sums over the Fermi surface are at 300 K, without spin–orbit coupling. The plasma frequency is Drude's, unscreened. All electrons are taken to have one mean free path λ, which isn't calculated. Correlations that make electrons heavier are left out.", "These are the figures of the magnetic order that is given, and can change much with that order.", "The remaining notes are on the crystal's structure and ground state.", "r²SCAN can give a metal moments that are too large, or that the real one lacks, and can choose the wrong order.", "r²SCAN's large moments on Mn made several metals' volumes over 5% too large in our tests."], "structure": {"cell": {"a": 5.133, "b": 5.625, "c": 7.461}, "sites": [["Y", "4e", 0, 0.25, 0.6268], ["Mn", "4c", 0.25, 0.25, 0.25], ["Ir", "4a", 0, 0, 0]], "relaxed_in": "r²SCAN", "starting_structure": "a calculated one, made by putting other elements into a structure from the Materials Project or the Crystallography Open Database and relaxing it with the learned potential PET-OMat"}, "values": {"plasma_frequency_eV": 3.71, "rms_fermi_velocity_1e5_m_per_s": 3.95, "resistivity_times_mean_free_path_1e-16_ohm_m2": 15.4, "lowest_plasma_frequency_eV": 3.57, "highest_plasma_frequency_eV": 3.95, "resistivity_times_mean_free_path_along_best_axis_1e-16_ohm_m2": 14.0, "resistivity_times_mean_free_path_along_worst_axis_1e-16_ohm_m2": 16.5}, "ground_state": {"method": "r²SCAN", "program": "dft", "energy_above_hull_meV_per_atom": 0, "magnetic_order": "antiferromagnetic"}, "notes_on_the_results": {"notes": ["The plasma frequency is 3.95 eV along a, 3.59 along c and 3.57 along b, with a root mean square of 3.71. On their own k-mesh, these sums have 0.61 states per eV and atom at the Fermi level.", "The resistivity times λ is 14.0 × 10⁻¹⁶ Ω m² along a, 16.0 along c and 16.5 along b, with a harmonic mean of 15.4."]}, "run_times": {"this_property": ["r²SCAN single point with band energies, 6 runs (6 atoms, 800 k-points, spin-polarised): from 19 s (bands at 185 k-points) to 33 s (bands at 518 k-points) on 16 vCPUs (AMD EPYC), summing to 2.5 min.", "BoltzTraP2, band interpolation and Boltzmann transport, 3 runs (6 atoms, 10 bands): from 7 s (185 irreducible k-points) to 15 s (1,357 irreducible k-points) on 4 vCPUs (AMD EPYC), summing to 30 s.", "Together these used 41 vCPU-minutes."]}}